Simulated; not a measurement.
{"material": "amorphous SiO₂/largely crystalline HfO₂ with an oxide layer of 50% Na and 50% Tc, at 10.9×10¹⁴ cations/cm²", "family": "thinner and thicker dipole layers between amorphous silica and largely crystalline hafnia", "design": {"dopant": "Na", "codopant": "Tc", "share": 50, "cations": 12}, "added_cations_1e14_per_cm2": {"Na": 5.44, "Tc": 5.44}, "method": "Learned potentials made this structure. NEP89 quenched the two films, and PET-MAD relaxed them, and then, with every mass set to 25 u, melted the middle of the stack at 5000 K, held it at 3200 K for 4.5 ps, cooled it to 1400 K in 9 ps and then to 100 K, and relaxed it. r²SCAN at 500 eV (PAW, Γ point, dipole correction) then relaxed it for up to 12 steps, towards 0.12 eV/Å. Atoms tagged 0 stayed where the potentials put them, and those tagged 2 moved as one body. The undoped stacks' and crystalline oxides' values were calculated beforehand in the DFT code, with the same PAW files. A threshold shift is the vacuum step of a blank, which is the same stack with a layer of HfO₂, less this stack's. In trials with Tc alone, at eight cations a cell, no chain of bonds joined the silica to the hafnia in 8 of 11 cells. The shift of such a cell is that of two separate faces with the oxide between them, and not of a bonded gate stack. The blank's layer has as many cations as this one. What HSE06 adds to the blank is taken from a blank with eight. No cell was tested for whether bonds still join the silica to the hafnia.", "check_against_measurements": "At this dose the method failed its check. With La, Al and Y, mean shifts from the blank were 0.37 V off, where predicting no shift gives 0.29, though the three came out in the measured order. From the stack with no layer, which wasn't the check's zero, they were 0.20 V off. The measured values were interpolated or scaled from other doses, and the other elements and quantities are unchecked at this one. No measured shift was compared for Na. No measured shift was compared for Tc.", "limits": "There is no silicon channel, gate metal or fixed charge, and the layer was put at the interface by hand. The potentials have no explicit long-range electrostatics. PET-MAD's energies favour large dipoles more than r²SCAN's do, so it probably exaggerates differences between layers. The slab's free faces can set its gap. The melt's height is fixed by an assumed volume for each oxide, which the added thickness mostly repeats.", "note": "This is one small glass. Its step scatters from glass to glass by 0.6 to 1.2 V, depending on the layer, so only the mean of many is a prediction. A state's shares are as the DFT code divides it among the atoms, and another division would give other shares.", "zero_of_the_shifts": "The blank only adds HfO₂ to HfO₂, which should shift nothing, yet its vacuum step lies 0.41 ± 0.05 V from that of the stack with no layer, for an unknown cause. So the zero of these shifts is unsure by about that much, and those from the blank were mostly more negative than the measured ones.", "left_out_of_the_mean_because": "the gap was under 0.2 eV", "r2SCAN": {"vacuum_step_hafnia_less_silica_eV": -0.047, "slab_gap_eV": 0.043, "highest_filled_state_shares": {"O": 0.95, "Si": 0.0, "Hf": 0.04, "Na": 0.0, "Tc": 0.0}, "lowest_empty_state_shares": {"O": 0.46, "Si": 0.02, "Hf": 0.0, "Na": 0.01, "Tc": 0.51}, "threshold_shift_V": -1.299, "largest_force_left_eV_per_angstrom": 0.086, "dopants": {"Na": {"effective_coordination_number": 4.21, "oxygen_bond_angstrom": 2.372, "share_of_its_oxygens_on_Si": 0.25, "share_of_its_oxygens_on_Hf": 0.15}, "Tc": {"effective_coordination_number": 4.05, "oxygen_bond_angstrom": 1.731, "share_of_its_oxygens_on_Si": 0.15, "share_of_its_oxygens_on_Hf": 0.31}}, "Si_O_Si_bridges": 44, "oxygens_on_one_Si": 8, "O_O_bonds": 0}, "structure_from_the_learned_potentials": {"cell_angstrom": [10.5, 10.5, 32.0], "elements": "O Si Si Si O O O Si O O O O O O O Si O O Si Si O O Si O O Si O O Si O Si O Si O Si O O O Si O O O O O Si Si O O O Si O O O O Si O O Si O O O O O Si O Si O Si Si Si O O O O Hf O O O Hf Hf O Hf O Hf Hf O O Hf O O O O Hf O O O O Hf Hf O O O Hf O O Hf O O O O Hf O Hf Hf O O Hf Hf Hf O O O O O O O O O Hf O O Hf Hf Hf Hf O O O O Hf O O O O Na O O O O O O O O O O O O O O O O Na Tc Tc Na Tc O Na O O O Tc O O Na O Na O Tc Tc", "tags": "000101011001010100111011011100010111100000010000100101010111101011000101121212111112222212121112122222221121222112121211212212111121221211222111111111111111111111111111111111111111", "positions_angstrom": [[7.743, 0.365, 5.526], [9.655, 6.299, 8.145], [7.18, 1.645, 6.401], [8.586, 6.902, 11.026], [1.966, 5.513, 5.728], [2.66, 3.952, 9.613], [10.245, 7.582, 7.36], [2.702, 9.514, 10.256], [2.054, 0.392, 10.806], [6.762, 8.245, 5.331], [7.498, 1.3, 7.979], [9.964, 0.18, 10.477], [8.402, 5.485, 7.494], [2.582, 9.222, 16.598], [0.429, 5.288, 8.066], [9.45, 9.861, 11.819], [3.124, 0.401, 6.752], [3.268, 7.054, 7.49], [1.486, 8.371, 12.762], [1.836, 3.769, 10.967], [7.128, 6.274, 10.745], [9.973, 4.476, 5.774], [5.56, 6.517, 11.04], [5.609, 8.018, 11.711], [5.882, 6.712, 7.319], [0.206, 5.528, 12.657], [8.684, 8.464, 11.467], [6.92, 9.886, 10.077], [1.796, 0.036, 7.622], [5.55, 1.588, 6.202], [4.544, 6.226, 8.077], [2.189, 8.345, 11.272], [3.195, 3.532, 8.169], [9.395, 6.736, 9.654], [4.444, 3.941, 12.666], [8.564, 0.416, 12.67], [0.979, 5.084, 11.297], [1.057, 1.199, 8.517], [6.973, 10.341, 8.528], [4.412, 6.795, 5.192], [4.245, 4.676, 7.694], [9.366, 8.758, 5.34], [4.045, 2.17, 8.277], [4.948, 5.355, 11.97], [7.913, 9.271, 5.92], [8.308, 4.665, 6.097], [7.144, 5.593, 5.293], [2.264, 9.379, 8.668], [4.415, 4.001, 14.221], [2.872, 6.86, 5.912], [5.365, 10.351, 8.17], [4.719, 6.531, 9.653], [7.734, 9.245, 7.569], [4.28, 9.736, 10.424], [6.051, 6.814, 5.707], [0.726, 2.561, 10.835], [7.751, 3.126, 6.071], [5.695, 9.536, 11.137], [0.254, 9.444, 12.714], [2.494, 8.791, 13.957], [0.969, 6.889, 13.143], [1.903, 3.441, 7.157], [9.184, 5.996, 12.234], [0.908, 4.65, 6.634], [2.948, 3.528, 12.118], [3.076, 8.248, 15.394], [0.64, 10.018, 6.651], [0.274, 8.526, 6.16], [4.538, 0.976, 7.32], [0.77, 1.103, 10.128], [1.712, 7.989, 5.522], [5.966, 0.135, 12.324], [0.149, 3.332, 18.058], [2.183, 5.797, 24.987], [10.178, 2.239, 22.705], [10.156, 2.302, 24.78], [9.034, 9.864, 20.778], [2.184, 9.298, 24.99], [4.682, 9.212, 22.587], [4.563, 5.698, 22.729], [1.678, 1.028, 18.438], [10.104, 6.017, 22.595], [0.002, 1.355, 16.172], [3.65, 9.296, 26.387], [6.314, 0.554, 25.285], [7.429, 2.305, 24.988], [4.901, 5.803, 24.803], [6.314, 7.551, 25.286], [5.808, 5.696, 21.112], [4.944, 0.55, 26.76], [6.716, 6.583, 14.827], [7.76, 4.053, 26.804], [10.174, 9.494, 22.613], [8.9, 7.809, 22.466], [4.935, 2.339, 18.473], [7.426, 9.303, 24.99], [8.854, 0.555, 22.984], [3.649, 2.296, 26.387], [8.906, 2.302, 26.368], [10.198, 7.552, 26.735], [7.758, 0.554, 26.803], [10.155, 5.801, 24.78], [3.648, 5.797, 26.385], [4.901, 9.302, 24.804], [0.89, 7.606, 23.122], [2.085, 9.315, 18.493], [2.501, 7.546, 26.803], [3.59, 8.98, 20.942], [2.502, 4.047, 26.803], [4.945, 7.548, 26.76], [1.07, 0.547, 25.268], [7.858, 2.344, 17.163], [9.839, 8.219, 19.832], [1.069, 4.047, 25.265], [3.548, 7.434, 22.885], [2.501, 0.546, 26.808], [7.078, 3.941, 21.342], [8.906, 5.801, 26.368], [4.691, 2.023, 22.702], [0.382, 4.128, 23.139], [10.2, 4.048, 26.736], [0.897, 9.136, 20.967], [10.197, 0.551, 26.736], [4.945, 4.05, 26.761], [6.031, 7.387, 23.173], [4.902, 2.304, 24.804], [6.185, 0.551, 23.174], [6.393, 9.221, 21.371], [2.22, 7.581, 21.268], [1.006, 3.09, 20.978], [2.184, 2.295, 24.989], [7.202, 7.288, 21.444], [1.069, 7.548, 25.265], [8.905, 9.301, 26.368], [7.453, 0.524, 21.513], [7.428, 5.802, 24.988], [5.697, 0.547, 16.61], [6.08, 4.008, 23.139], [7.759, 7.551, 26.802], [6.314, 4.052, 25.286], [10.154, 9.301, 24.78], [5.91, 4.27, 16.861], [0.867, 0.656, 23.082], [8.054, 7.437, 19.658], [2.315, 4.857, 14.784], [0.261, 6.566, 20.768], [8.613, 2.57, 21.474], [2.993, 6.727, 15.742], [2.86, 5.543, 21.298], [7.784, 2.239, 10.938], [6.934, 0.41, 19.164], [7.421, 4.207, 19.256], [2.325, 2.904, 16.362], [2.324, 7.529, 19.154], [0.093, 9.091, 18.232], [2.789, 4.157, 19.178], [4.162, 10.19, 18.732], [4.752, 8.654, 15.198], [6.082, 2.122, 21.168], [8.32, 5.404, 21.932], [3.522, 2.252, 20.786], [8.303, 4.965, 14.25], [2.598, 3.714, 20.809], [1.06, 2.161, 17.265], [4.642, 2.587, 15.801], [5.458, 0.741, 18.289], [7.564, 2.541, 13.729], [3.517, 6.038, 17.855], [8.525, 5.0, 16.711], [7.46, 8.87, 16.147], [5.74, 7.112, 17.364], [6.172, 7.795, 15.881], [0.102, 4.419, 13.781], [3.545, 3.791, 22.625], [10.107, 2.145, 13.807], [5.487, 2.731, 12.145], [8.809, 10.441, 17.296], [3.659, 0.422, 22.838], [7.447, 3.963, 17.521], [7.027, 1.711, 12.322]]}, "structure_after_r2SCAN": {"cell_angstrom": [10.5, 10.5, 32.0], "elements": "O Si Si Si O O O Si O O O O O O O Si O O Si Si O O Si O O Si O O Si O Si O Si O Si O O O Si O O O O O Si Si O O O Si O O O O Si O O Si O O O O O Si O Si O Si Si Si O O O O Hf O O O Hf Hf O Hf O Hf Hf O O Hf O O O O Hf O O O O Hf Hf O O O Hf O O Hf O O O O Hf O Hf Hf O O Hf Hf Hf O O O O O O O O O Hf O O Hf Hf Hf Hf O O O O Hf O O O O Na O O O O O O O O O O O O O O O O Na Tc Tc Na Tc O Na O O O Tc O O Na O Na O Tc Tc", "tags": "000101011001010100111011011100010111100000010000100101010111101011000101121212111112222212121112122222221121222112121211212212111121221211222111111111111111111111111111111111111111", "positions_angstrom": [[7.743, 0.365, 5.526], [9.655, 6.299, 8.145], [7.18, 1.645, 6.401], [8.594, 6.93, 11.014], [1.966, 5.513, 5.728], [2.657, 3.963, 9.6], [10.245, 7.582, 7.36], [2.706, 9.541, 10.259], [2.065, 0.43, 10.792], [6.762, 8.245, 5.331], [7.498, 1.3, 7.979], [9.974, 0.194, 10.463], [8.402, 5.485, 7.494], [2.836, 9.358, 16.615], [0.429, 5.288, 8.066], [9.45, 9.879, 11.802], [3.124, 0.401, 6.752], [3.268, 7.054, 7.49], [1.5, 8.43, 12.783], [1.837, 3.785, 10.956], [7.134, 6.304, 10.743], [9.973, 4.476, 5.774], [5.563, 6.546, 11.022], [5.598, 8.039, 11.702], [5.882, 6.712, 7.319], [0.25, 5.578, 12.634], [8.673, 8.492, 11.446], [6.917, 9.896, 10.075], [1.796, 0.036, 7.622], [5.55, 1.588, 6.202], [4.544, 6.226, 8.077], [2.196, 8.39, 11.287], [3.195, 3.532, 8.169], [9.4, 6.758, 9.642], [4.426, 3.979, 12.639], [8.545, 0.436, 12.625], [1.028, 5.129, 11.278], [1.057, 1.199, 8.517], [6.973, 10.341, 8.528], [4.412, 6.795, 5.192], [4.245, 4.676, 7.694], [9.366, 8.758, 5.34], [4.045, 2.17, 8.277], [4.944, 5.349, 11.891], [7.913, 9.271, 5.92], [8.308, 4.665, 6.097], [7.144, 5.593, 5.293], [2.264, 9.379, 8.668], [4.371, 4.129, 14.18], [2.872, 6.86, 5.912], [5.365, 10.351, 8.17], [4.725, 6.574, 9.636], [7.734, 9.245, 7.569], [4.282, 9.781, 10.424], [6.051, 6.814, 5.707], [0.716, 2.589, 10.82], [7.751, 3.126, 6.071], [5.691, 9.559, 11.142], [0.24, 9.471, 12.704], [2.473, 8.918, 13.967], [1.004, 6.934, 13.14], [1.903, 3.441, 7.157], [9.225, 6.029, 12.199], [0.908, 4.65, 6.634], [2.961, 3.496, 12.078], [3.161, 8.385, 15.378], [0.64, 10.018, 6.651], [0.274, 8.526, 6.16], [4.538, 0.976, 7.32], [0.771, 1.125, 10.124], [1.712, 7.989, 5.522], [5.971, 0.154, 12.329], [0.114, 3.328, 17.886], [2.18, 5.794, 24.602], [10.214, 2.236, 22.322], [10.153, 2.299, 24.395], [9.061, 9.84, 20.412], [2.181, 9.295, 24.605], [4.694, 9.236, 22.179], [4.62, 5.707, 22.338], [1.757, 1.126, 18.279], [10.086, 5.994, 22.244], [0.14, 1.35, 15.983], [3.646, 9.293, 26.002], [6.311, 0.55, 24.9], [7.426, 2.301, 24.603], [4.898, 5.799, 24.418], [6.311, 7.548, 24.9], [5.839, 5.697, 20.696], [4.941, 0.547, 26.375], [6.817, 6.723, 14.558], [7.756, 4.05, 26.419], [10.177, 9.489, 22.243], [8.915, 7.803, 22.09], [5.185, 2.594, 18.164], [7.423, 9.3, 24.605], [8.866, 0.545, 22.613], [3.646, 2.293, 26.002], [8.903, 2.298, 25.983], [10.195, 7.549, 26.35], [7.755, 0.551, 26.418], [10.152, 5.798, 24.395], [3.645, 5.793, 26.0], [4.898, 9.299, 24.419], [0.903, 7.587, 22.751], [2.272, 9.395, 18.561], [2.498, 7.543, 26.418], [3.493, 9.038, 20.489], [2.498, 4.044, 26.418], [4.942, 7.545, 26.375], [1.066, 0.544, 24.883], [8.09, 2.45, 16.789], [9.917, 8.202, 19.449], [1.066, 4.043, 24.88], [3.598, 7.47, 22.476], [2.498, 0.543, 26.423], [7.114, 3.938, 20.96], [8.903, 5.797, 25.982], [4.72, 2.027, 22.314], [0.396, 4.13, 22.763], [10.196, 4.045, 26.351], [0.94, 9.129, 20.612], [10.194, 0.548, 26.351], [4.942, 4.047, 26.376], [6.054, 7.38, 22.765], [4.899, 2.3, 24.419], [6.18, 0.526, 22.776], [6.375, 9.229, 20.941], [2.2, 7.504, 20.964], [1.043, 3.033, 20.646], [2.181, 2.292, 24.604], [7.237, 7.304, 21.032], [1.066, 7.544, 24.88], [8.902, 9.298, 25.983], [7.494, 0.525, 21.136], [7.425, 5.799, 24.603], [5.749, 0.692, 16.342], [6.08, 4.012, 22.735], [7.756, 7.548, 26.417], [6.311, 4.049, 24.901], [10.151, 9.298, 24.395], [6.242, 4.448, 16.454], [0.877, 0.646, 22.699], [8.114, 7.447, 19.255], [2.28, 5.005, 14.813], [0.299, 6.53, 20.433], [8.629, 2.564, 21.114], [3.087, 6.849, 15.656], [2.938, 5.54, 20.94], [7.749, 2.261, 10.911], [7.133, 0.55, 18.802], [7.607, 4.268, 18.914], [2.351, 3.035, 16.227], [2.308, 7.492, 18.866], [0.271, 9.19, 17.996], [2.771, 4.169, 18.856], [4.331, 10.484, 18.584], [4.838, 8.744, 14.999], [6.111, 2.116, 20.781], [8.317, 5.407, 21.568], [3.57, 2.233, 20.411], [8.308, 5.022, 14.143], [2.636, 3.684, 20.485], [1.114, 2.223, 17.106], [4.651, 2.843, 15.829], [5.621, 0.957, 18.018], [7.643, 2.591, 13.67], [3.653, 6.117, 17.728], [8.863, 5.111, 16.462], [7.546, 9.015, 15.9], [5.846, 7.223, 17.122], [6.28, 7.913, 15.648], [0.146, 4.454, 13.736], [3.529, 3.775, 22.279], [10.169, 2.207, 13.809], [5.499, 2.754, 12.181], [8.992, 10.485, 17.124], [3.669, 0.424, 22.423], [7.729, 4.069, 17.184], [7.031, 1.736, 12.317]]}, "run_times": ["melt and quench of 2 cells with the learned potential PET-MAD, 64 runs (180 atoms): 3,535 to 6,091 s each on 4 vCPUs (AMD EPYC).", "r²SCAN relaxation, 128 runs (180 atoms): 208 to 1,401 s each on 16 vCPUs (AMD EPYC, Intel Xeon).", "HSE06 single point (180 atoms): 2,008 s on 16 vCPUs (AMD EPYC)."]}